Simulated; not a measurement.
{"material": "amorphous Lu₀.₆Si₀.₄O₁.₇ on 4H-SiC", "family": "amorphous insulators on GaN and silicon carbide", "design": {"channel": "4H-SiC", "host": "Lu", "guest": "Si", "share": 0.4, "nitrogen": 0}, "what": "one cell of amorphous Lu₀.₆Si₀.₄O₁.₇", "formula": "Lu24O68Si16", "method": "Quenched from the melt with the learned potential PET-MAD, which also gave the vibrations, and relaxed with its cell in r²SCAN (our DFT code). The gap with vibrations is from one snapshot, so its difference from the gap at rest is noisy. A gap is at Γ. It passes over one filled level for every 20 anions, and up to as many empty ones that are spread over fewer than ten atoms. The optical permittivity is from r²SCAN in VASP.", "check_against_measurements": {"summary": "Barriers for holes were compared with 18 photoemission values from three groups, mostly of simple oxides on GaN. A change of insulator within one group's values was 0.63 eV off, against 1.03 eV for predicting no change, but among the metal oxides alone it was hardly better than predicting no change. Barriers for electrons failed the same check (1.6 eV off, no better than no change), and oxynitrides, the interface's own dipole and the other properties are unchecked.", "properties": {"barrier for holes": {"bar": "missed, with an error in a change of 0.63 eV, where 0.5 was allowed and predicting no change gives 1.03", "least_change_taken_as_resolved": "0.65 eV"}}, "failed": {"barrier for electrons": "an error in a change of 1.63 eV, against a bar of 0.50 and 1.60 for predicting no change"}}, "known_limit": "Against 12 measured cases on GaN and SiC, ten of this method's conduction edges were within about 0.8 eV, as often high as low. MgO's was about 3 eV too low, and that of an oxide of Al and Ti 1.5 eV too high. So a change in the barrier for electrons between insulators was no better than predicting none.", "caveats": ["By our own rule, a cell is partly crystallised if its cations' strongest Bragg peak is over half a perfect crystal's. Glassy ones have 0.15 to 0.4 of it, and some lie between.", "The hybrid's gaps of these glasses can miss those of real films by about 2 eV either way. Silica's is 9.9 eV against a measured 8.9 (Afanas'ev and Stesmans, 2000), and MgO's barriers on GaN are 2.3 eV for holes and 0.1 for electrons, against a measured 1.2 and 2.8 (Supardan and colleagues, 2019)."], "quench_ps": 13.8, "partly_crystallised": false, "density_g_cm3": 6.532, "optical_permittivity_zz": 3.066, "gap_ev": {"r2scan": 4.218, "hse06": 5.423, "dielectric_dependent_pbe0": 6.901, "dielectric_dependent_pbe0_with_vibrations": 6.468}, "cations": {"Lu": {"anions_around": 6.375, "median_bond_angstrom": 2.256}, "Si": {"anions_around": 4.0, "median_bond_angstrom": 1.619}}, "largest_force_left_ev_angstrom": 0.023, "structure_from_learned_potential": {"lattice_angstrom": [[11.343, 0.0, 0.0], [0.0, 11.343, 0.0], [0.0, 0.0, 11.343]], "sites_fractional": [["O", 0.0242, 0.5809, 0.6638], ["Lu", 0.215, 0.2497, 0.7294], ["O", 0.8213, 0.4754, 0.7154], ["O", 0.5393, 0.2263, 0.7554], ["Lu", 0.3843, 0.6183, 0.1863], ["Lu", 0.2206, 0.9502, 0.591], ["O", 0.457, 0.5238, 0.4834], ["O", 0.6596, 0.1181, 0.3065], ["Lu", 0.8907, 0.6946, 0.294], ["O", 0.8539, 0.0614, 0.4651], ["O", 0.2389, 0.4751, 0.2467], ["Si", 0.8617, 0.5412, 0.0235], ["Lu", 0.5887, 0.9424, 0.9361], ["O", 0.2699, 0.9008, 0.7706], ["O", 0.6894, 0.052, 0.7817], ["O", 0.032, 0.1492, 0.2806], ["Lu", 0.011, 0.3014, 0.9221], ["Lu", 0.6786, 0.4474, 0.2557], ["O", 0.1089, 0.9966, 0.1378], ["O", 0.943, 0.9176, 0.9331], ["O", 0.6261, 0.3707, 0.5327], ["O", 0.87, 0.0095, 0.1508], ["O", 0.648, 0.3223, 0.128], ["O", 0.8347, 0.6332, 0.917], ["O", 0.3676, 0.891, 0.976], ["Lu", 0.7681, 0.2152, 0.0432], ["Si", 0.2655, 0.3793, 0.1358], ["O", 0.8392, 0.2115, 0.8646], ["O", 0.585, 0.7746, 0.8409], ["O", 0.8174, 0.546, 0.3896], ["O", 0.9387, 0.7968, 0.1362], ["O", 0.0964, 0.6672, 0.2898], ["O", 0.1511, 0.4047, 0.0414], ["Lu", 0.5783, 0.7209, 0.4082], ["Si", 0.12, 0.5474, 0.0164], ["Si", 0.9986, 0.0874, 0.1586], ["O", 0.5805, 0.5051, 0.8058], ["O", 0.3849, 0.0361, 0.1693], ["O", 0.0432, 0.3617, 0.7374], ["O", 0.7164, 0.7725, 0.2745], ["Si", 0.3433, 0.6144, 0.4804], ["O", 0.5923, 0.7134, 0.5972], ["Lu", 0.0729, 0.9997, 0.8178], ["Si", 0.954, 0.4553, 0.6679], ["O", 0.994, 0.5706, 0.0801], ["O", 0.4064, 0.9087, 0.5461], ["O", 0.7761, 0.2174, 0.6468], ["O", 0.4139, 0.0984, 0.4086], ["Si", 0.3361, 0.1901, 0.4961], ["Lu", 0.2077, 0.5686, 0.7219], ["O", 0.3276, 0.6901, 0.8403], ["Si", 0.5608, 0.0929, 0.719], ["Lu", 0.458, 0.7993, 0.701], ["Lu", 0.4286, 0.5245, 0.9062], ["O", 0.4869, 0.6414, 0.0369], ["O", 0.1392, 0.1711, 0.8736], ["Lu", 0.662, 0.3642, 0.7171], ["Si", 0.3993, 0.9039, 0.1198], ["O", 0.536, 0.8703, 0.1196], ["Lu", 0.6961, 0.6552, 0.7525], ["O", 0.8873, 0.8312, 0.4139], ["O", 0.2972, 0.4228, 0.7808], ["Si", 0.9007, 0.4314, 0.4061], ["Si", 0.1406, 0.539, 0.3333], ["O", 0.6198, 0.1034, 0.0393], ["O", 0.5272, 0.3463, 0.3316], ["O", 0.3993, 0.3131, 0.5249], ["Si", 0.2772, 0.8195, 0.8867], ["Lu", 0.7241, 0.2032, 0.4608], ["O", 0.1477, 0.9885, 0.4232], ["O", 0.3257, 0.1275, 0.6222], ["Lu", 0.644, 0.7119, 0.1063], ["O", 0.9072, 0.0332, 0.7228], ["O", 0.1443, 0.8165, 0.9385], ["O", 0.109, 0.0994, 0.6436], ["Lu", 0.9027, 0.892, 0.5886], ["Lu", 0.2274, 0.0889, 0.2721], ["Si", 0.4959, 0.9958, 0.4801], ["Lu", 0.7605, 0.9536, 0.3232], ["Lu", 0.5291, 0.1818, 0.1902], ["Lu", 0.0367, 0.133, 0.4698], ["O", 0.3792, 0.4382, 0.0754], ["O", 0.7408, 0.8597, 0.0233], ["O", 0.2143, 0.2161, 0.4292], ["O", 0.2828, 0.2488, 0.1792], ["Lu", 0.1309, 0.796, 0.1355], ["O", 0.3124, 0.8136, 0.1862], ["O", 0.965, 0.1881, 0.0655], ["Si", 0.5019, 0.3896, 0.4645], ["O", 0.3839, 0.7004, 0.3766], ["O", 0.5844, 0.915, 0.4047], ["O", 0.8216, 0.3266, 0.35], ["O", 0.7771, 0.5703, 0.1362], ["Lu", 0.9771, 0.725, 0.812], ["O", 0.2179, 0.631, 0.0717], ["O", 0.4863, 0.9857, 0.7714], ["O", 0.577, 0.0783, 0.5709], ["O", 0.9437, 0.391, 0.5365], ["Si", 0.8097, 0.1284, 0.7523], ["O", 0.3236, 0.6735, 0.6077], ["O", 0.8603, 0.4031, 0.9925], ["Si", 0.8734, 0.8927, 0.0526], ["O", 0.0262, 0.4542, 0.3385], ["O", 0.8367, 0.7658, 0.702], ["O", 0.2163, 0.5464, 0.457], ["O", 0.0971, 0.5717, 0.8795], ["O", 0.5635, 0.5972, 0.2582], ["O", 0.0626, 0.8528, 0.6816]]}, "structure_after_r2scan": {"lattice_angstrom": [[11.421, 0.099, -0.184], [0.099, 11.286, -0.094], [-0.184, -0.094, 11.317]], "sites_fractional": [["O", 0.0255, 0.5739, 0.6545], ["Lu", 0.2075, 0.2502, 0.7341], ["O", 0.8245, 0.4762, 0.7107], ["O", 0.5464, 0.2264, 0.7619], ["Lu", 0.3838, 0.6167, 0.1835], ["Lu", 0.2189, 0.9527, 0.5905], ["O", 0.4615, 0.5251, 0.4842], ["O", 0.6583, 0.1183, 0.3011], ["Lu", 0.8934, 0.6929, 0.2979], ["O", 0.8531, 0.0634, 0.4617], ["O", 0.2385, 0.4735, 0.2431], ["Si", 0.8602, 0.5408, 0.0235], ["Lu", 0.5864, 0.9418, 0.937], ["O", 0.2697, 0.9063, 0.7728], ["O", 0.6914, 0.0431, 0.7759], ["O", 0.0301, 0.1555, 0.2775], ["Lu", 0.0029, 0.2973, 0.9229], ["Lu", 0.6806, 0.4497, 0.2559], ["O", 0.1079, 0.9959, 0.1405], ["O", 0.9435, 0.9036, 0.935], ["O", 0.6292, 0.3705, 0.5484], ["O", 0.8714, 0.0048, 0.1527], ["O", 0.6415, 0.3266, 0.1254], ["O", 0.8323, 0.6328, 0.9171], ["O", 0.3782, 0.895, 0.9746], ["Lu", 0.7607, 0.2175, 0.0418], ["Si", 0.2653, 0.379, 0.1302], ["O", 0.821, 0.2198, 0.8603], ["O", 0.5854, 0.7726, 0.8406], ["O", 0.823, 0.5439, 0.3911], ["O", 0.9413, 0.791, 0.1389], ["O", 0.0981, 0.6654, 0.2917], ["O", 0.1512, 0.4032, 0.0321], ["Lu", 0.5766, 0.7246, 0.407], ["Si", 0.119, 0.5477, 0.0108], ["Si", 0.9956, 0.0853, 0.1584], ["O", 0.5861, 0.5041, 0.8093], ["O", 0.3844, 0.038, 0.1719], ["O", 0.0363, 0.356, 0.7423], ["O", 0.717, 0.7702, 0.2779], ["Si", 0.346, 0.614, 0.4793], ["O", 0.5905, 0.7167, 0.5953], ["Lu", 0.0787, 0.9949, 0.8269], ["Si", 0.9549, 0.4514, 0.6646], ["O", 0.995, 0.5647, 0.0748], ["O", 0.404, 0.9116, 0.5441], ["O", 0.7764, 0.2085, 0.6422], ["O", 0.4052, 0.1007, 0.4094], ["Si", 0.3324, 0.1964, 0.4988], ["Lu", 0.2064, 0.5778, 0.7158], ["O", 0.3286, 0.6933, 0.8389], ["Si", 0.5613, 0.0928, 0.7189], ["Lu", 0.458, 0.8013, 0.6997], ["Lu", 0.4311, 0.5226, 0.9019], ["O", 0.4842, 0.6411, 0.0361], ["O", 0.1371, 0.1702, 0.8778], ["Lu", 0.6757, 0.3576, 0.7341], ["Si", 0.4041, 0.9058, 0.1209], ["O", 0.5411, 0.8739, 0.1251], ["Lu", 0.6964, 0.6536, 0.7497], ["O", 0.8901, 0.8323, 0.4169], ["O", 0.292, 0.428, 0.7768], ["Si", 0.9058, 0.4268, 0.4034], ["Si", 0.1429, 0.5354, 0.3327], ["O", 0.6155, 0.106, 0.0365], ["O", 0.5425, 0.3438, 0.3411], ["O", 0.403, 0.3155, 0.5221], ["Si", 0.2824, 0.8239, 0.888], ["Lu", 0.7216, 0.2091, 0.457], ["O", 0.1484, 0.9924, 0.4204], ["O", 0.3216, 0.1345, 0.624], ["Lu", 0.6425, 0.711, 0.1053], ["O", 0.9118, 0.0329, 0.7359], ["O", 0.1544, 0.8271, 0.945], ["O", 0.1053, 0.0972, 0.6438], ["Lu", 0.9032, 0.8925, 0.5926], ["Lu", 0.2282, 0.0939, 0.2735], ["Si", 0.4905, 0.9981, 0.4793], ["Lu", 0.7575, 0.9537, 0.3223], ["Lu", 0.5256, 0.1852, 0.1864], ["Lu", 0.0329, 0.1363, 0.4678], ["O", 0.3768, 0.4367, 0.0718], ["O", 0.7407, 0.8573, 0.0252], ["O", 0.2095, 0.2235, 0.4311], ["O", 0.2849, 0.2489, 0.176], ["Lu", 0.1336, 0.7965, 0.1413], ["O", 0.3187, 0.8137, 0.1805], ["O", 0.9575, 0.1784, 0.0578], ["Si", 0.5088, 0.3895, 0.4725], ["O", 0.3813, 0.6977, 0.3739], ["O", 0.5798, 0.9187, 0.4033], ["O", 0.8235, 0.3243, 0.3448], ["O", 0.7806, 0.5713, 0.1377], ["Lu", 0.9723, 0.7288, 0.818], ["O", 0.2145, 0.6305, 0.0729], ["O", 0.4862, 0.9884, 0.77], ["O", 0.5712, 0.0817, 0.5709], ["O", 0.9465, 0.3797, 0.5339], ["Si", 0.8066, 0.1238, 0.7517], ["O", 0.3262, 0.6778, 0.6055], ["O", 0.8539, 0.4015, 0.9927], ["Si", 0.8739, 0.8861, 0.0542], ["O", 0.0296, 0.4514, 0.3392], ["O", 0.8346, 0.7657, 0.7004], ["O", 0.2216, 0.5426, 0.457], ["O", 0.0968, 0.5798, 0.8748], ["O", 0.564, 0.5983, 0.2565], ["O", 0.0622, 0.8478, 0.6862]]}, "run_times": ["r²SCAN and HSE06 on the channel's crystal in our DFT code (8 atoms): 8 s on 16 vCPUs (Intel Xeon).", "melt, quench and vibrations of the glass with PET-MAD, 6 runs (108 atoms): 1,813 to 1,977 s each on 4 vCPUs (AMD EPYC, Intel Xeon).", "r²SCAN relaxation of the glass in our DFT code, 6 runs (108 atoms): 291 to 791 s each on 16 vCPUs (AMD EPYC).", "levels of the glass in our DFT code, once with HSE06 and twice with dielectric-dependent PBE0, 6 runs (108 atoms): 370 to 721 s each on 16 vCPUs (AMD EPYC, Intel Xeon).", "melt and quench of the insulator on the channel with PET-MAD, 10 runs (280 atoms): 692 to 1,632 s each on 16 vCPUs (AMD EPYC, Intel Xeon).", "r²SCAN relaxation of the stack in our DFT code, 10 runs (376 atoms): 277 to 539 s each on 16 vCPUs (AMD EPYC, Intel Xeon)."]}